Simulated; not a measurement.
{"formula": "Ni3SiS4", "space_group": "C2", "property": "altermagnetism and spin splitting", "method": {"name": "r²SCAN", "program": "dft", "known_error": "Its classing of a given order agreed with a second analysis for all 137 antiferromagnets in our tests, so it is as sure as the calculated order and structure."}, "notes": ["The remaining notes are on the crystal's structure and ground state.", "Without a U, r²SCAN can turn an insulating sulfide or selenide with moments into a metal, as r²SCAN did GaV₄S₈ in our tests, though most such metals had no gap in HSE06 either.", "r²SCAN can give a metal moments that are too large, or that the real one lacks, and can choose the wrong order."], "caution": "The crystal's structure or ground state is in some doubt; see the notes after the results.", "structure": {"cell": {"a": 11.223, "b": 5.05, "c": 5.179, "beta": 114.81}, "sites": [["Ni", "2a", 0, 0, 0], ["Ni", "4c", 0.2498, 0.9662, 0.7604], ["Si", "2b", 0, 0.4954, 0.5], ["S", "4c", 0.1214, 0.2501, 0.8521], ["S", "4c", 0.1232, 0.7351, 0.3664]], "relaxed_in": "r²SCAN", "starting_structure": "a calculated one from the Open Quantum Materials Database"}, "values": {"is_altermagnet": false, "largest_spin_moment_within_a_sphere_μB": 0.99}, "ground_state": {"method": "r²SCAN", "program": "dft", "energy_above_hull_meV_per_atom": 75, "magnetic_order": "antiferromagnetic"}, "notes_on_the_results": {"notes": ["In the calculated order, spins are parallel out to 3.54 Å, and opposed in all of the Ni2–Ni2 pairs at 3.70 Å and in none of the Ni1–Ni2 pairs at 3.71 Å. An element's sites are numbered as they come in the structure. The real crystal's pattern can be another.", "It isn't an altermagnet, since a translation takes one spin's atoms to the other's, which makes the two spins' bands the same at every k-point. None of the orders that were searched is one.", "The remaining notes are on the crystal's structure and ground state.", "The crystal's relaxation began in space group I-42m with 8 atoms in the primitive cell, and didn't keep that symmetry.", "Against the structure on which the magnetic orders were first compared, the lowest one's relaxation strains the crystal by up to 3.1% and shifts atoms by up to 0.12 Å."]}}